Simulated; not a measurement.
{"formula": "BaPdAg2", "space_group": "Cmcm", "property": "plasma frequency and Fermi velocity", "method": {"name": "r²SCAN", "program": "The DFT code and BoltzTraP2 26.3.1", "known_error": "In our tests on 28 metals, its plasma frequencies missed the measured ones by 13% in the median and were mostly too high, most of all in the magnets Fe and FeSn, at 1.7 and 2.6 times the measured."}, "notes": ["BoltzTraP2 interpolated the bands from 3258 irreducible k-points. The sums over the Fermi surface are at 300 K, without spin–orbit coupling. The plasma frequency is Drude's, unscreened. All electrons are taken to have one mean free path λ, which isn't calculated. Correlations that make electrons heavier are left out."], "values": {"plasma_frequency_eV": 3.41, "rms_fermi_velocity_1e5_m_per_s": 5.79, "resistivity_times_mean_free_path_1e-16_ohm_m2": 25.3, "lowest_plasma_frequency_eV": 2.87, "highest_plasma_frequency_eV": 3.71, "resistivity_times_mean_free_path_along_best_axis_1e-16_ohm_m2": 22.5, "resistivity_times_mean_free_path_along_worst_axis_1e-16_ohm_m2": 31.7}, "structure": {"cell": {"a": 4.534, "b": 11.057, "c": 7.935}, "sites": [["Ba", "4c", 0, 0.0568, 0.25], ["Pd", "4c", 0, 0.7788, 0.25], ["Ag", "8f", 0, 0.3287, 0.0629]], "relaxed_in": "r²SCAN", "starting_structure": "a calculated one from the Alexandria database"}, "ground_state": {"method": "r²SCAN", "program": "dft", "energy_above_hull_meV_per_atom": 57, "magnetic_order": "none"}, "notes_on_the_results": {"notes": ["The plasma frequency is 3.71 eV along c, 3.60 along a and 2.87 along b, with a root mean square of 3.41. On their own k-mesh, these sums have 0.33 states per eV and atom at the Fermi level.", "The resistivity times λ is 22.5 × 10⁻¹⁶ Ω m² along c, 23.5 along a and 31.7 along b, with a harmonic mean of 25.3."]}, "run_times": {"this_property": ["r²SCAN single point with band energies (8 atoms, 240 k-points, bands at 75 k-points): 38 s on 4 vCPUs (Intel Xeon).", "r²SCAN single point with band energies, 11 runs (8 atoms, 240 k-points): from 13 s (bands at 201 k-points) to 38 s (bands at 1,086 k-points) on 16 vCPUs, summing to 4.5 min.", "BoltzTraP2, band interpolation and Boltzmann transport, 4 runs (8 atoms, 4 bands): from 4 s (201 irreducible k-points) to 12 s (1,212 irreducible k-points) on 4 vCPUs (AMD EPYC), summing to 26 s.", "BoltzTraP2, band interpolation and Boltzmann transport (8 atoms, 4 bands, 3,258 irreducible k-points): 49 s on 32 vCPUs (AMD EPYC).", "Together these used 1.7 vCPU-hours."]}}